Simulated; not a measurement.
{"series": "A molecule breaks one of a surface atom's bonds (the etchant: HF; the proton's relay: a group of the surface; the surface: amorphous SiO₂ with 4.1 OH per nm²; the site: 3; the bond: to *O (a back bond); the atom's bonds to the solid: 3)", "what_changes": "the atom's end groups", "about": "These values are gathered from the members' own records, and the series may have further members that aren't given here. A pair of members is compared in the methods that have both. The methods disagree on it if two put it in opposite orders, each by more than any stated margin, and it's otherwise too close to tell if one is within that margin. Signs are counted likewise. A percentage is null where the mean size is within the margin. Agreement between methods doesn't show that they're right.", "quantities": [{"quantity": "the adsorption energy, in eV", "methods_and_checks": ["Plane-wave PAW DFT on slabs in the DFT code, with no zero-point terms. A learned potential proposed the structures, r²SCAN+rVV10 converged them, and any other method is a single point on those. Where 17 saddles from the same search were set against experiments, mostly for small molecules on silicon and metals, r²SCAN+rVV10's energy from the gas was off by 0.38 eV on average (70% of their mean size), and too low in 16. Against seven measured activation energies of eliminations from silanes, halodisilanes and germanes in the gas, r²SCAN+rVV10 with zero-point terms was off by 0.18 eV on average (8%), and missed our mark on the changes between like reactions (0.28 eV off, or about 100% of their mean size). On those molecules ωB97M-V (7%) and CCSD(T) (5%) met our marks. The highest step of one atom's removal didn't predict the measured activation energies of eight whole etches of Si and SiO₂, and missed our mark. Three of those, all by halogens or their atoms, had a stage for which no path to a stable product was found, and the other five were off by 0.8 eV on average (about 80%). RPBE has no dispersion term, so can put a state that dispersion binds, as it does a large adsorbed molecule, far too high. The methods' agreement is therefore also counted without it. A value “on a cluster” is a hybrid's on the slab, corrected to the named method on a cluster that is cut from it, and so isn't independent of that hybrid's."], "members": [{"member": "(OH)", "note": "Its own record lists a doubt. Its path starts with one bond already parted, for which no saddle was located.", "r²SCAN+rVV10": -0.76, "CCSD(T) on a cluster": -0.65, "HSE06-D3(BJ)": -0.72, "rev-vdW-DF2": -0.72, "RPBE": -0.44, "ωB97M-V": -0.66}, {"member": "F", "note": "Its own record lists a doubt.", "r²SCAN+rVV10": -0.69, "CCSD(T) on a cluster": -0.61, "HSE06-D3(BJ)": -0.59, "rev-vdW-DF2": -0.59, "RPBE": -0.29, "ωB97M-V": -0.62}], "agreement": {"margin": 0.03, "all methods but CCSD(T) on a cluster and RPBE": {"on_each_member's_sign": {"agree": 2, "disagree": 0}, "on_each_pair's_order": {"agree": 1, "disagree": 0}}, "all methods": {"on_each_member's_sign": {"agree": 2, "disagree": 0}, "on_each_pair's_order": {"agree": 1, "disagree": 0}}, "HSE06-D3(BJ) against r²SCAN+rVV10": {"on_each_member's_sign": {"agree": 2, "disagree": 0}, "on_each_pair's_order": {"agree": 1, "disagree": 0}, "mean_difference": 0.07, "mean_absolute_difference_as_percent_of_the_mean_size": 9.7, "mean_absolute_difference_in_changes_between_members_as_percent_of_their_mean_size": 85.7}, "rev-vdW-DF2 against r²SCAN+rVV10": {"on_each_member's_sign": {"agree": 2, "disagree": 0}, "on_each_pair's_order": {"agree": 1, "disagree": 0}, "mean_difference": 0.07, "mean_absolute_difference_as_percent_of_the_mean_size": 9.7, "mean_absolute_difference_in_changes_between_members_as_percent_of_their_mean_size": 85.7}, "ωB97M-V against r²SCAN+rVV10": {"on_each_member's_sign": {"agree": 2, "disagree": 0}, "on_each_pair's_order": {"agree": 1, "disagree": 0}, "mean_difference": 0.085, "mean_absolute_difference_as_percent_of_the_mean_size": 11.7, "mean_absolute_difference_in_changes_between_members_as_percent_of_their_mean_size": 42.9}, "CCSD(T) on a cluster against r²SCAN+rVV10": {"on_each_member's_sign": {"agree": 2, "disagree": 0}, "on_each_pair's_order": {"agree": 1, "disagree": 0}, "mean_difference": 0.095, "mean_absolute_difference_as_percent_of_the_mean_size": 13.1, "mean_absolute_difference_in_changes_between_members_as_percent_of_their_mean_size": 42.9}, "RPBE against r²SCAN+rVV10": {"on_each_member's_sign": {"agree": 2, "disagree": 0}, "on_each_pair's_order": {"agree": 1, "disagree": 0}, "mean_difference": 0.36, "mean_absolute_difference_as_percent_of_the_mean_size": 49.7, "mean_absolute_difference_in_changes_between_members_as_percent_of_their_mean_size": 114.3}}}, {"quantity": "the reaction energy, in eV", "methods_and_checks": ["Plane-wave PAW DFT on slabs in the DFT code, with no zero-point terms. A learned potential proposed the structures, r²SCAN+rVV10 converged them, and any other method is a single point on those. Where 17 saddles from the same search were set against experiments, mostly for small molecules on silicon and metals, r²SCAN+rVV10's energy from the gas was off by 0.38 eV on average (70% of their mean size), and too low in 16. Against seven measured activation energies of eliminations from silanes, halodisilanes and germanes in the gas, r²SCAN+rVV10 with zero-point terms was off by 0.18 eV on average (8%), and missed our mark on the changes between like reactions (0.28 eV off, or about 100% of their mean size). On those molecules ωB97M-V (7%) and CCSD(T) (5%) met our marks. The highest step of one atom's removal didn't predict the measured activation energies of eight whole etches of Si and SiO₂, and missed our mark. Three of those, all by halogens or their atoms, had a stage for which no path to a stable product was found, and the other five were off by 0.8 eV on average (about 80%). RPBE has no dispersion term, so can put a state that dispersion binds, as it does a large adsorbed molecule, far too high. The methods' agreement is therefore also counted without it. A value “on a cluster” is a hybrid's on the slab, corrected to the named method on a cluster that is cut from it, and so isn't independent of that hybrid's."], "members": [{"member": "(OH)", "note": "Its own record lists a doubt. It's to the lowest product found, which is at another bond or site than the path. The path's own is +0.10 eV in r²SCAN+rVV10.", "r²SCAN+rVV10": -1.66, "CCSD(T) on a cluster": -1.58, "HSE06-D3(BJ)": -1.54, "rev-vdW-DF2": -1.53, "RPBE": -1.25, "ωB97M-V": -1.61}, {"member": "F", "note": "Its own record lists a doubt. It's to the lowest product found. The path's own is -1.50 eV in r²SCAN+rVV10.", "r²SCAN+rVV10": -1.66, "CCSD(T) on a cluster": -1.6, "HSE06-D3(BJ)": -1.54, "rev-vdW-DF2": -1.53, "RPBE": -1.3, "ωB97M-V": -1.61}], "agreement": {"margin": 0.03, "all methods but CCSD(T) on a cluster and RPBE": {"on_each_member's_sign": {"agree": 2, "disagree": 0}, "on_each_pair's_order": {"agree": 0, "disagree": 0, "too_close_to_tell": 1}}, "all methods": {"on_each_member's_sign": {"agree": 2, "disagree": 0}, "on_each_pair's_order": {"agree": 0, "disagree": 0, "too_close_to_tell": 1}}, "HSE06-D3(BJ) against r²SCAN+rVV10": {"on_each_member's_sign": {"agree": 2, "disagree": 0}, "on_each_pair's_order": {"agree": 0, "disagree": 0, "too_close_to_tell": 1}, "mean_difference": 0.12, "mean_absolute_difference_as_percent_of_the_mean_size": 7.2, "mean_absolute_difference_in_changes_between_members_as_percent_of_their_mean_size": null}, "rev-vdW-DF2 against r²SCAN+rVV10": {"on_each_member's_sign": {"agree": 2, "disagree": 0}, "on_each_pair's_order": {"agree": 0, "disagree": 0, "too_close_to_tell": 1}, "mean_difference": 0.13, "mean_absolute_difference_as_percent_of_the_mean_size": 7.8, "mean_absolute_difference_in_changes_between_members_as_percent_of_their_mean_size": null}, "ωB97M-V against r²SCAN+rVV10": {"on_each_member's_sign": {"agree": 2, "disagree": 0}, "on_each_pair's_order": {"agree": 0, "disagree": 0, "too_close_to_tell": 1}, "mean_difference": 0.05, "mean_absolute_difference_as_percent_of_the_mean_size": 3.0, "mean_absolute_difference_in_changes_between_members_as_percent_of_their_mean_size": null}, "CCSD(T) on a cluster against r²SCAN+rVV10": {"on_each_member's_sign": {"agree": 2, "disagree": 0}, "on_each_pair's_order": {"agree": 0, "disagree": 0, "too_close_to_tell": 1}, "mean_difference": 0.07, "mean_absolute_difference_as_percent_of_the_mean_size": 4.2, "mean_absolute_difference_in_changes_between_members_as_percent_of_their_mean_size": null}, "RPBE against r²SCAN+rVV10": {"on_each_member's_sign": {"agree": 2, "disagree": 0}, "on_each_pair's_order": {"agree": 0, "disagree": 0, "too_close_to_tell": 1}, "mean_difference": 0.385, "mean_absolute_difference_as_percent_of_the_mean_size": 23.2, "mean_absolute_difference_in_changes_between_members_as_percent_of_their_mean_size": null}}}]}